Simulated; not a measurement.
{"formula": "MnPtTeO6", "space_group": "P-31c", "property": "infrared spectrum", "method": {"name": "r²SCAN+U (U = 1.7 eV on Mn), from the harmonic vibrations at Γ and the Born charges, with those charges from Berry phases, and with the electronic permittivity in HSE06", "program": "dft", "known_error": "In our tests of r²SCAN on 200 measured infrared and Raman lines of 41 crystals, half of the frequencies were within 1.6% and nine in ten within 7%, soft ones worst, but no intensity was compared with a measurement; none of those tests was on a magnet."}, "notes": ["In our tests HSE06's electronic permittivity was 5% below the measured one in MnO, and 7 to 25% below PBEsol+U's in four oxides.", "By symmetry, the optical modes are 3A1g + 8Eg, seen in Raman spectra alone; 5A2u + 9Eu, seen in infrared spectra alone; and 4A1u + 5A2g, seen in neither.", "Only a few kinds of bond are examined in naming a mode's motion, so it may also stretch others.", "The lines are at their harmonic, transverse frequencies. Stability away from Γ wasn't calculated. Intensities are areas, averaged over directions and for a mole of the formula as it's written. A relative one has the largest as 100, and is null where symmetry forbids the line. Brackets give the direction of the field that is absorbed. Only the main shares of the kinetic energy are given.", "The values leave out spin–orbit coupling.", "The remaining notes are on the crystal's structure and ground state.", "In our tests on oxides of divalent Mn or Ni, the gap in r²SCAN with a U was mostly too narrow, by up to 1.8 eV.", "r²SCAN+U can choose the wrong magnetic order, or give one to a crystal that really has none."], "structure": {"cell": {"a": 5.168, "c": 9.218}, "sites": [["Mn", "2b", 0, 0, 0], ["Pt", "2c", "1/3", "2/3", 0.25], ["Te", "2d", "2/3", "1/3", 0.25], ["O", "12i", 0.0093, 0.3585, 0.6353]], "relaxed_in": "r²SCAN+U (U = 1.7 eV on Mn)", "starting_structure": "a calculated one from the Alexandria database"}, "values": {"infrared_active_lines": 14, "strongest_line_cm-1": 521, "its_intensity_km_per_mol": 2988, "total_intensity_km_per_mol": 5003, "highest_polar_longitudinal_frequency_cm-1": 684, "lines": [{"frequency_cm-1": 67, "symmetry": "Eg", "relative_intensity": null, "raman_active": true, "kinetic_energy": "Pt 50%, Te 29%, O 21%"}, {"frequency_cm-1": 106, "symmetry": "A2g", "relative_intensity": null, "raman_active": false, "kinetic_energy": "Pt 62%, Te 21%, O 17%"}, {"frequency_cm-1": 151, "symmetry": "A2u (∥ c)", "relative_intensity": 6, "raman_active": false, "kinetic_energy": "Mn 53%, Pt 27%"}, {"frequency_cm-1": 153, "symmetry": "Eu (⊥ c)", "relative_intensity": 0, "raman_active": false, "kinetic_energy": "Mn 95%"}, {"frequency_cm-1": 172, "symmetry": "A2g", "relative_intensity": null, "raman_active": false, "kinetic_energy": "Te 64%, Pt 27%"}, {"frequency_cm-1": 173, "symmetry": "Eu (⊥ c)", "relative_intensity": 9, "raman_active": false, "kinetic_energy": "Mn 88%"}, {"frequency_cm-1": 192, "symmetry": "A2u (∥ c)", "relative_intensity": 1, "raman_active": false, "kinetic_energy": "Te 43%, Mn 27%, Pt 17%"}, {"frequency_cm-1": 215, "symmetry": "A1u", "relative_intensity": null, "raman_active": false, "kinetic_energy": "Mn 98%"}, {"frequency_cm-1": 233, "symmetry": "Eu (⊥ c)", "relative_intensity": 0, "raman_active": false, "kinetic_energy": "O 93%"}, {"frequency_cm-1": 263, "symmetry": "A2u (∥ c)", "relative_intensity": 0, "raman_active": false, "kinetic_energy": "O 82%"}, {"frequency_cm-1": 269, "symmetry": "Eg", "relative_intensity": null, "raman_active": true, "kinetic_energy": "O 71%, Te 17%"}, {"frequency_cm-1": 290, "symmetry": "A2g", "relative_intensity": null, "raman_active": false, "kinetic_energy": "O 97%"}, {"frequency_cm-1": 297, "symmetry": "Eu (⊥ c)", "relative_intensity": 4, "raman_active": false, "kinetic_energy": "Te 55%, Pt 31%"}, {"frequency_cm-1": 303, "symmetry": "Eg", "relative_intensity": null, "raman_active": true, "kinetic_energy": "Te 42%, O 35%, Pt 23%"}, {"frequency_cm-1": 338, "symmetry": "Eu (⊥ c)", "relative_intensity": 10, "raman_active": false, "kinetic_energy": "O 93%"}, {"frequency_cm-1": 355, "symmetry": "A1u", "relative_intensity": null, "raman_active": false, "kinetic_energy": "O 99%"}, {"frequency_cm-1": 364, "symmetry": "Eg", "relative_intensity": null, "raman_active": true, "kinetic_energy": "O 93%"}, {"frequency_cm-1": 380, "symmetry": "A1g", "relative_intensity": null, "raman_active": true, "kinetic_energy": "O 100%"}, {"frequency_cm-1": 521, "symmetry": "Eu (⊥ c)", "relative_intensity": 100, "raman_active": false, "kinetic_energy": "O 88%", "motion": "stretches Pt–O"}, {"frequency_cm-1": 526, "symmetry": "Eg", "relative_intensity": null, "raman_active": true, "kinetic_energy": "O 91%", "motion": "stretches Pt–O"}, {"frequency_cm-1": 541, "symmetry": "A2g", "relative_intensity": null, "raman_active": false, "kinetic_energy": "O 93%", "motion": "stretches Te–O and Pt–O"}, {"frequency_cm-1": 555, "symmetry": "A2u (∥ c)", "relative_intensity": 0, "raman_active": false, "kinetic_energy": "O 94%", "motion": "stretches Te–O"}, {"frequency_cm-1": 568, "symmetry": "Eg", "relative_intensity": null, "raman_active": true, "kinetic_energy": "O 97%"}, {"frequency_cm-1": 585, "symmetry": "A1g", "relative_intensity": null, "raman_active": true, "kinetic_energy": "O 100%", "motion": "stretches Pt–O"}, {"frequency_cm-1": 585, "symmetry": "Eu (⊥ c)", "relative_intensity": 7, "raman_active": false, "kinetic_energy": "O 97%", "motion": "stretches Te–O"}, {"frequency_cm-1": 593, "symmetry": "Eu (⊥ c)", "relative_intensity": 0, "raman_active": false, "kinetic_energy": "O 99%", "motion": "stretches Pt–O"}, {"frequency_cm-1": 594, "symmetry": "A1u", "relative_intensity": null, "raman_active": false, "kinetic_energy": "O 100%", "motion": "stretches Pt–O"}, {"frequency_cm-1": 598, "symmetry": "Eg", "relative_intensity": null, "raman_active": true, "kinetic_energy": "O 99%", "motion": "stretches Pt–O and Te–O"}, {"frequency_cm-1": 599, "symmetry": "A2u (∥ c)", "relative_intensity": 25, "raman_active": false, "kinetic_energy": "O 81%", "motion": "stretches Pt–O"}, {"frequency_cm-1": 640, "symmetry": "Eg", "relative_intensity": null, "raman_active": true, "kinetic_energy": "O 94%", "motion": "stretches Te–O"}, {"frequency_cm-1": 645, "symmetry": "A1u", "relative_intensity": null, "raman_active": false, "kinetic_energy": "O 99%", "motion": "stretches Te–O"}, {"frequency_cm-1": 647, "symmetry": "A1g", "relative_intensity": null, "raman_active": true, "kinetic_energy": "O 100%", "motion": "stretches Te–O"}, {"frequency_cm-1": 652, "symmetry": "Eu (⊥ c)", "relative_intensity": 5, "raman_active": false, "kinetic_energy": "O 94%", "motion": "stretches Te–O"}, {"frequency_cm-1": 676, "symmetry": "A2g", "relative_intensity": null, "raman_active": false, "kinetic_energy": "O 84%", "motion": "stretches Pt–O and Te–O"}]}, "ground_state": {"method": "r²SCAN+U", "program": "dft", "energy_above_hull_meV_per_atom": 0, "magnetic_order": "antiferromagnetic"}, "notes_on_the_results": {"notes": ["The Born charges, as means over directions and each element's atoms, are 2.86 for Mn, 2.59 for Pt, 4.86 for Te and −1.72 for O. A line's dipole needn't follow from the mean Born charges, since their principal values run from 1.53 to 3.13 for Pt, from 2.88 to 5.84 for Te and from −2.61 to −0.81 for O."]}, "run_times": {"this_property": ["r²SCAN+U finite-difference Γ-point phonons with their ground state (18 atoms, 75 k-points, spin-polarised): 4.8 min on 16 vCPUs (Intel Xeon).", "r²SCAN+U single point with Berry-phase polarisation, 10 runs (18 atoms, 144 k-points, spin-polarised): 15 to 36 s each on 16 vCPUs, summing to 3.5 min.", "HSE06 single point (18 atoms, 32 k-points, spin-polarised): 19 s on 16 vCPUs (AMD EPYC).", "HSE06 DFPT permittivity and Born charges with their ground state (18 atoms, 32 k-points, further k-points of its own for the field's response, spin-polarised): 6.1 min on 32 vCPUs (Intel Xeon).", "Together these used 5.5 vCPU-hours."]}}